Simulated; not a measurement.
{"formula": "Nb5Ge3", "space_group": "I4/mcm", "property": "relaxed structure and ground state", "method": {"name": "optB88-vdW", "program": "VASP 6.6.1", "in_general": "The crystal is relaxed with density functional theory in VASP, a plane-wave PAW code, using optB88-vdW, a nonlocal van der Waals functional, with spin. DFT starts from a learned potential's guess (PET-MAD or PET-OMat) where that lies near the starting structure, and from the starting structure too where the guess goes far. A few collinear magnetic orders are tried wherever a moment survives, and the relaxation keeps the starting symmetry unless such an order lowers it. All this is at 0 K, for perfectly ordered crystals, without zero-point energy, spin–orbit coupling or a Hubbard U. VASP gives the energies, forces and stresses, and our own optimiser moves the atoms and the cell, with the stress corrected for the finite cutoff."}, "values": {"volume_Å3_per_atom": 16.83, "density_g_per_cm3": 8.41, "formation_energy_eV_per_atom": -0.445, "band_gap_eV": 0.0, "magnetic_order": "none"}, "structure": {"cell": {"a": 10.216, "c": 5.161}, "sites": [["Nb", "4b", 0, 0.5, 0.25], ["Nb", "16k", 0.0758, 0.2229, 0], ["Ge", "4a", 0, 0, 0.25], ["Ge", "8h", 0.1655, 0.6655, 0]], "relaxed_in": "optB88-vdW", "starting_structure": "a calculated one from the Materials Project", "before_relaxation": {"space_group": "I4/mcm", "cell": {"a": 10.213, "c": 5.162}, "sites": [["Nb", "4b", 0, 0.5, 0.25], ["Nb", "16k", 0.0757, 0.2223, 0], ["Ge", "4a", 0, 0, 0.25], ["Ge", "8h", 0.1652, 0.6652, 0]]}}, "notes_on_the_results": {"notes": ["Relaxed Nb₅Ge₃: space group I4/mcm, 16 atoms in the primitive cell, 16.83 Å³ per atom, 8.41 g/cm³", "Neighbours: Nb1 has 10 Nb (2 at 2.58 and 8 at 3.21 Å) and 4 Ge at 2.72 Å. Nb2 has 6 Ge at 2.71 to 2.97 Å and 9 Nb at 2.91 to 3.40 Å. Ge1 has 2 Ge at 2.58 Å and 8 Nb at 2.73 Å. Ge2 has 10 Nb (2 at 2.71, 4 at 2.72 and 4 at 2.97 Å).", "Formation energy: −0.445 eV per atom, from bcc Nb (space group Im-3m) and Ge (space group Fd-3m).", "Magnetism: no moments. No lower state came from starting with parallel spins.", "Band gap (optB88-vdW): none, so it is a metal. The density of states at the Fermi level, averaged over about 0.1 eV, is 0.49 per eV per atom."]}, "run_times": {"this_calculation": ["VASP, optB88-vdW single point, 4 runs (16 atoms): from 68 s (24 k-points, spin-polarised, light settings) to 3.4 min (81 k-points, spin-polarised, light settings) on 32 vCPUs (AMD EPYC), summing to 8.3 min.", "The learned potential PET-OMat, finite-difference Hessian to precondition DFT's relaxation, 2 runs (16 atoms): 11 to 12 s each on 4 vCPUs (AMD EPYC).", "VASP, optB88-vdW relaxation, 2 runs (16 atoms, 3 steps): 4.2 min (81 k-points) and 8.9 min (160 k-points) on 32 vCPUs (AMD EPYC).", "VASP, optB88-vdW single point with band energies (16 atoms, 160 k-points, bands at 51 k-points): 6.2 min on 32 vCPUs (AMD EPYC).", "Together these used 15 vCPU-hours."]}}